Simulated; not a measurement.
{"material": "amorphous SiO₂/largely crystalline HfO₂ with an oxide layer of 50% B and 50% Sr", "family": "dipole layers between amorphous silica and largely crystalline hafnia", "design": {"dopant": "B", "codopant": "Sr", "share": 50}, "added_cations_1e14_per_cm2": {"B": 3.63, "Sr": 3.63}, "method": "Learned potentials made this structure. NEP89 quenched the two films, and PET-MAD relaxed them, and then, with every mass set to 25 u, melted the middle of the stack at 5000 K, held it at 3200 K for 4.5 ps, cooled it to 1400 K in 9 ps and then to 100 K, and relaxed it. r²SCAN at 500 eV (PAW, Γ point, dipole correction) then relaxed it for up to 12 steps, towards 0.12 eV/Å. Atoms tagged 0 stayed where the potentials put them, and those tagged 2 moved as one body. The undoped stacks' and crystalline oxides' values were calculated beforehand in the DFT code, with the same PAW files. A threshold shift is the vacuum step of a blank, which is the same stack with a layer of HfO₂, less this stack's.", "check_against_measurements": "This method missed its check: for six elements, differences between mean shifts were 0.32 V off, where 0.25 was allowed and predicting no change gives 0.44. That supports a large change's direction, and not its size. The other quantities are unchecked. No measured shift was compared for B. Measured with Sr alone, in other stacks: the most negative of five caps of unknown dose (Kirsch et al., Applied Physics Letters, 2008), whose shifts were 0.25 to 0.6 V in size (Sivasubramani et al., VLSI Symposium 2007).", "limits": "There is no silicon channel, gate metal or fixed charge, and the layer was put at the interface by hand. The potentials have no explicit long-range electrostatics. PET-MAD's energies favour large dipoles more than r²SCAN's do, so it probably exaggerates differences between layers. The slab's free faces can set its gap. The melt's height is fixed by an assumed volume for each oxide, which the added thickness mostly repeats.", "note": "This is one small glass. Its step scatters from glass to glass by 0.6 to 1.2 V, depending on the layer, so only the mean of many is a prediction. A state's shares are as the DFT code divides it among the atoms, and another division would give other shares.", "zero_of_the_shifts": "The blank only adds HfO₂ to HfO₂, which should shift nothing, yet its vacuum step lies 0.26 ± 0.05 V from that of the stack with no layer, for an unknown cause. So the zero of these shifts is unsure by about that much, and those from the blank were mostly more negative than the measured ones.", "threshold_shift_of_all_cells_V": {"mean": -0.779, "standard_error": 0.09, "cells": 127, "mean_from_the_stack_with_no_layer": -0.516}, "r2SCAN": {"vacuum_step_hafnia_less_silica_eV": -0.998, "slab_gap_eV": 3.885, "highest_filled_state_shares": {"O": 0.95, "Si": 0.03, "Hf": 0.0, "Sr": 0.01, "B": 0.0}, "lowest_empty_state_shares": {"O": 0.4, "Si": 0.0, "Hf": 0.6, "Sr": 0.0, "B": 0.0}, "threshold_shift_V": -0.573, "largest_force_left_eV_per_angstrom": 0.835, "dopants": {"B": {"effective_coordination_number": 3.23, "oxygen_bond_angstrom": 1.401, "share_of_its_oxygens_on_Si": 0.15, "share_of_its_oxygens_on_Hf": 0.77}, "Sr": {"effective_coordination_number": 5.21, "oxygen_bond_angstrom": 2.522, "share_of_its_oxygens_on_Si": 0.37, "share_of_its_oxygens_on_Hf": 0.68}}, "Si_O_Si_bridges": 43, "oxygens_on_one_Si": 10, "O_O_bonds": 0}, "structure_from_the_learned_potentials": {"cell_angstrom": [10.5, 10.5, 29.0], "elements": "O Si Si O O Si Si O O Si O O O O O O Si Si O O O O O Si O O O O O Si O O Si Si Si O O O O O Si O Si O O Si O Si O O O O O O Si Si Si O Si O Si O O O O O Si Si Si O O O O O O O Hf O O Hf Hf O Hf O Hf O O Hf O O O Hf O O Hf O Hf O O Hf O O O O Hf O O O Hf Hf O O O Hf O Hf O Hf O O O Hf O Hf O Hf O O O Hf O O Hf O O Hf O Hf O O O Hf O O Sr O O B O B O O O Sr B O Sr O Sr B O O", "tags": "011101101001001000001100111100000101100011010011010001100011010011011000122121121211212112122221111211222212211222212111211221121211122122112122111111111111111111", "positions_angstrom": [[3.617, 1.126, 7.521], [0.874, 1.474, 11.384], [8.429, 0.965, 12.17], [8.326, 0.784, 10.555], [2.63, 7.328, 5.694], [9.628, 6.75, 12.644], [3.455, 0.333, 10.981], [6.095, 4.151, 5.932], [5.632, 6.158, 13.766], [1.507, 3.139, 6.317], [9.418, 0.23, 6.148], [1.366, 7.925, 9.879], [2.141, 4.634, 6.078], [0.182, 6.115, 6.14], [6.072, 2.74, 10.255], [10.441, 2.784, 5.985], [6.279, 2.517, 6.122], [1.749, 6.162, 6.47], [7.219, 9.412, 7.0], [8.988, 1.961, 8.071], [3.821, 9.386, 10.254], [10.008, 1.504, 12.391], [2.459, 2.173, 5.421], [8.832, 9.543, 7.101], [9.513, 7.213, 11.1], [5.062, 7.614, 11.637], [8.431, 10.205, 13.196], [3.927, 8.124, 14.219], [9.32, 8.074, 6.705], [2.61, 7.685, 8.79], [4.846, 8.746, 6.461], [6.202, 2.205, 7.721], [6.778, 5.261, 6.922], [7.877, 8.954, 14.102], [9.443, 6.507, 7.076], [0.301, 1.171, 9.906], [7.128, 1.883, 12.536], [1.699, 2.822, 7.912], [9.465, 6.393, 8.708], [7.808, 2.2, 5.67], [3.047, 7.835, 15.593], [9.536, 5.162, 12.961], [3.26, 8.761, 6.238], [0.909, 5.428, 10.511], [5.09, 1.649, 5.405], [9.194, 1.832, 6.446], [3.054, 1.541, 9.96], [5.254, 7.601, 13.352], [9.324, 9.931, 8.6], [8.589, 7.603, 13.596], [3.969, 6.852, 9.104], [2.619, 8.9, 7.716], [6.53, 4.688, 8.422], [2.02, 0.348, 11.802], [5.684, 2.282, 11.786], [3.077, 2.262, 8.548], [6.088, 8.315, 7.367], [6.265, 6.781, 6.877], [0.129, 6.69, 9.967], [1.297, 3.006, 11.611], [3.602, 1.123, 5.89], [4.796, 0.85, 11.734], [8.343, 5.433, 6.577], [1.749, 6.509, 8.078], [6.273, 8.847, 13.765], [8.028, 9.337, 15.699], [5.746, 3.326, 8.799], [9.338, 0.888, 9.276], [4.818, 8.055, 10.098], [5.972, 8.356, 9.0], [3.092, 10.142, 5.388], [4.138, 3.494, 8.648], [4.126, 2.126, 15.004], [0.231, 7.832, 21.589], [0.28, 9.583, 23.544], [1.219, 0.706, 17.999], [1.646, 9.582, 22.069], [2.786, 9.352, 16.196], [9.37, 9.739, 18.958], [6.895, 2.575, 22.087], [10.368, 7.854, 19.502], [5.483, 0.83, 21.599], [7.669, 2.844, 18.025], [3.847, 0.769, 17.938], [9.486, 4.326, 23.179], [4.144, 6.208, 19.476], [8.338, 9.579, 23.609], [10.29, 4.356, 19.51], [2.186, 2.453, 16.326], [8.006, 4.325, 21.801], [4.105, 2.47, 19.739], [6.895, 6.076, 22.087], [3.081, 9.58, 23.603], [8.34, 6.079, 23.609], [1.646, 2.581, 22.066], [6.736, 0.749, 17.85], [5.4, 7.815, 19.453], [1.869, 2.383, 14.068], [8.484, 4.785, 18.462], [6.898, 9.577, 22.083], [1.248, 9.586, 19.99], [4.034, 9.325, 19.521], [5.525, 2.575, 23.56], [5.479, 4.324, 21.601], [1.644, 6.082, 22.069], [2.761, 7.832, 21.785], [7.575, 3.116, 15.876], [8.009, 7.827, 21.796], [9.485, 7.828, 23.179], [5.095, 4.252, 19.419], [6.836, 6.14, 19.78], [5.48, 7.821, 21.6], [8.339, 2.575, 23.612], [9.487, 0.828, 23.178], [5.525, 6.073, 23.56], [2.488, 9.61, 18.272], [0.229, 4.33, 21.587], [5.35, 0.785, 19.43], [1.306, 2.567, 19.906], [6.04, 3.963, 17.76], [0.282, 2.581, 23.545], [2.595, 2.48, 18.278], [6.609, 2.531, 19.886], [4.228, 4.329, 23.181], [5.524, 9.577, 23.55], [2.449, 5.966, 18.231], [1.322, 6.121, 19.971], [2.763, 0.829, 21.783], [9.276, 2.506, 19.421], [4.228, 7.828, 23.181], [0.992, 4.521, 17.968], [8.511, 7.4, 18.384], [10.43, 0.874, 19.537], [2.759, 4.334, 21.785], [0.281, 6.079, 23.545], [7.69, 9.298, 17.77], [0.234, 0.835, 21.587], [4.229, 0.828, 23.18], [1.692, 7.083, 15.146], [3.514, 4.247, 18.069], [8.012, 0.828, 21.792], [0.372, 3.682, 13.321], [3.082, 2.58, 23.596], [3.082, 6.082, 23.6], [5.599, 4.109, 14.856], [9.682, 2.805, 14.699], [9.247, 1.887, 16.847], [2.799, 2.372, 15.089], [3.603, 6.918, 16.795], [8.197, 6.1, 19.127], [1.708, 5.182, 13.683], [6.662, 9.54, 19.914], [4.902, 3.458, 12.478], [5.036, 0.071, 15.742], [1.352, 6.483, 13.969], [1.319, 7.852, 18.073], [3.003, 4.796, 11.358], [9.307, 6.132, 20.095], [0.519, 0.82, 15.533], [8.828, 2.628, 15.744], [5.96, 8.407, 17.624], [0.619, 7.236, 13.118]]}, "structure_after_r2SCAN": {"cell_angstrom": [10.5, 10.5, 29.0], "elements": "O Si Si O O Si Si O O Si O O O O O O Si Si O O O O O Si O O O O O Si O O Si Si Si O O O O O Si O Si O O Si O Si O O O O O O Si Si Si O Si O Si O O O O O Si Si Si O O O O O O O Hf O O Hf Hf O Hf O Hf O O Hf O O O Hf O O Hf O Hf O O Hf O O O O Hf O O O Hf Hf O O O Hf O Hf O Hf O O O Hf O Hf O Hf O O O Hf O O Hf O O Hf O Hf O O O Hf O O Sr O O B O B O O O Sr B O Sr O Sr B O O", "tags": "011101101001001000001100111100000101100011010011010001100011010011011000122121121211212112122221111211222212211222212111211221121211122122112122111111111111111111", "positions_angstrom": [[3.617, 1.126, 7.521], [0.9, 1.417, 11.288], [8.409, 0.948, 12.044], [8.277, 0.849, 10.444], [2.63, 7.328, 5.694], [9.655, 6.731, 12.649], [3.47, 0.304, 10.945], [6.095, 4.151, 5.932], [5.408, 6.197, 13.789], [1.507, 3.139, 6.317], [9.418, 0.23, 6.148], [1.372, 7.954, 9.858], [2.141, 4.634, 6.078], [0.182, 6.115, 6.14], [6.099, 2.697, 10.221], [10.441, 2.784, 5.985], [6.279, 2.517, 6.122], [1.749, 6.162, 6.47], [7.219, 9.412, 7.0], [8.988, 1.961, 8.071], [3.826, 9.367, 10.212], [9.992, 1.464, 12.256], [2.459, 2.173, 5.421], [8.832, 9.543, 7.101], [9.632, 7.309, 11.14], [5.039, 7.582, 11.591], [8.46, 10.1, 12.922], [3.906, 8.35, 14.089], [9.32, 8.074, 6.705], [2.61, 7.685, 8.79], [4.846, 8.746, 6.461], [6.202, 2.205, 7.721], [6.778, 5.261, 6.922], [7.872, 8.941, 13.909], [9.443, 6.507, 7.076], [0.336, 1.044, 9.827], [7.119, 1.836, 12.497], [1.699, 2.822, 7.912], [9.465, 6.393, 8.708], [7.808, 2.2, 5.67], [2.908, 8.073, 15.369], [9.498, 5.143, 12.808], [3.26, 8.761, 6.238], [0.918, 5.476, 10.52], [5.09, 1.649, 5.405], [9.194, 1.832, 6.446], [3.102, 1.545, 9.958], [5.19, 7.633, 13.27], [9.324, 9.931, 8.6], [8.555, 7.542, 13.541], [3.969, 6.852, 9.104], [2.619, 8.9, 7.716], [6.53, 4.688, 8.422], [2.022, 0.268, 11.712], [5.685, 2.252, 11.738], [3.077, 2.262, 8.548], [6.088, 8.315, 7.367], [6.265, 6.781, 6.877], [0.144, 6.732, 9.959], [1.209, 2.991, 11.305], [3.602, 1.123, 5.89], [4.81, 0.807, 11.714], [8.343, 5.433, 6.577], [1.749, 6.509, 8.078], [6.273, 8.838, 13.584], [8.071, 9.462, 15.425], [5.746, 3.326, 8.799], [9.35, 0.886, 9.236], [4.814, 8.041, 10.066], [5.972, 8.356, 9.0], [3.092, 10.142, 5.388], [4.138, 3.494, 8.648], [3.964, 2.085, 14.629], [-0.006, 7.873, 21.04], [0.043, 9.624, 22.995], [1.027, 0.739, 17.494], [1.409, 9.623, 21.52], [2.185, 9.529, 15.578], [9.143, 9.799, 18.585], [6.658, 2.616, 21.539], [10.076, 7.911, 18.989], [5.246, 0.871, 21.05], [7.456, 2.862, 17.607], [3.616, 0.762, 17.402], [9.249, 4.367, 22.631], [3.879, 6.228, 18.971], [8.101, 9.62, 23.06], [10.058, 4.426, 18.975], [1.949, 2.512, 15.809], [7.769, 4.366, 21.252], [3.863, 2.538, 19.168], [6.657, 6.117, 21.538], [2.844, 9.621, 23.055], [8.103, 6.12, 23.06], [1.408, 2.622, 21.518], [6.486, 0.823, 17.371], [5.089, 7.869, 18.847], [1.748, 2.168, 13.592], [8.254, 4.841, 17.936], [6.661, 9.618, 21.534], [1.051, 9.618, 19.446], [3.828, 9.44, 19.09], [5.287, 2.616, 23.011], [5.242, 4.366, 21.052], [1.407, 6.123, 21.52], [2.524, 7.873, 21.236], [7.45, 3.018, 15.473], [7.772, 7.868, 21.247], [9.248, 7.869, 22.63], [4.842, 4.324, 18.889], [6.579, 6.182, 19.23], [5.243, 7.862, 21.052], [8.102, 2.616, 23.064], [9.25, 0.87, 22.629], [5.288, 6.114, 23.011], [2.267, 9.596, 17.781], [-0.008, 4.371, 21.039], [5.073, 0.821, 18.912], [1.076, 2.642, 19.348], [5.83, 3.998, 17.257], [0.045, 2.622, 22.996], [2.374, 2.533, 17.733], [6.356, 2.586, 19.379], [3.991, 4.37, 22.632], [5.287, 9.618, 23.001], [2.152, 6.058, 17.703], [1.103, 6.127, 19.419], [2.526, 0.87, 21.234], [9.037, 2.588, 18.997], [3.991, 7.869, 22.632], [0.736, 4.606, 17.403], [8.258, 7.461, 17.908], [10.222, 0.965, 18.983], [2.522, 4.375, 21.236], [0.044, 6.12, 22.997], [7.49, 9.401, 17.414], [-0.003, 0.876, 21.038], [3.992, 0.869, 22.631], [2.113, 6.661, 15.128], [3.278, 4.348, 17.476], [7.774, 0.869, 21.244], [0.266, 3.61, 13.037], [2.845, 2.621, 23.047], [2.845, 6.123, 23.052], [5.417, 4.09, 14.738], [9.611, 2.759, 14.429], [9.083, 1.788, 16.534], [2.632, 2.284, 14.639], [3.416, 7.747, 16.883], [7.948, 6.149, 18.615], [1.692, 4.983, 13.534], [6.429, 9.57, 19.37], [4.878, 3.45, 12.354], [4.94, 0.101, 15.302], [1.416, 6.23, 13.982], [0.934, 7.876, 17.529], [3.022, 4.691, 11.208], [9.057, 6.166, 19.596], [0.342, 0.648, 15.095], [8.713, 2.539, 15.423], [5.812, 8.475, 17.077], [0.577, 7.131, 13.407]]}, "run_times": ["melt and quench of 2 cells with the learned potential PET-MAD, 64 runs (162 atoms): 2,868 to 6,389 s each on 4 vCPUs (AMD EPYC).", "r²SCAN relaxation, 128 runs (162 atoms): 114 to 1,656 s each on 16 vCPUs (AMD EPYC, Intel Xeon).", "HSE06 single point, 4 runs (162 atoms): 556 to 766 s each on 16 vCPUs (AMD EPYC, Intel Xeon)."]}